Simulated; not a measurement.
{"formula": "K3LiAuO4", "space_group": "C2/c", "property": "relaxed structure and formation energy", "method": {"name": "r²SCAN", "program": "our DFT code", "known_error": "On oxides and halides in our tests, it missed measured formation enthalpies by 0.07 eV per atom and volumes by 1% on average. Its competing phases and elements may have used any of our builds. Put on one zero, their energies agreed within 0.13 meV per atom in nine of ten, but about one magnetic run in fifty ended in another state."}, "notes": ["A learned potential took the relaxation's first steps, and DFT finished it. No distortion of lower symmetry was looked for, except any that an order of spins or orbitals brings, so the crystal may be unstable against one.", "The values with spin–orbit coupling rest on a further run, with no atom moved and the spins started along c. All the others leave it out. In our tests on six compounds, our DFT code and VASP differed by 0.01 eV per atom on average in the coupling's effect on the formation energy.", "The hull is built from a list of measured and predicted phases of these elements, in the same method. Most of those were relaxed by a learned potential and then loosely by DFT, which in a few left the potential's cell as it was.", "In our tests the cohesive energies of 22 transition metals missed by 0.4 eV per atom on average, and a compound carries its elements' errors in proportion.", "The states at the Fermi level are averaged over about 0.1 eV.", "A label such as K1 counts that element's sites, in the structure's order.", "The formation energy is relative to bcc K, bcc Li, fcc Au and O₂ molecules.", "Our list of phases has no other structure of this formula, so none was compared.", "Without a U, r²SCAN can turn an insulating oxide or halide with moments into a metal.", "r²SCAN can give a metal moments that are too large, or that the real one lacks, and can choose the wrong order."], "values": {"formation_energy_eV_per_atom": -1.239, "energy_above_hull_meV_per_atom": 21, "cohesive_energy_eV_per_atom": 3.34, "band_gap_eV": 0.0, "states_at_fermi_level_per_eV_per_atom": 0.8, "unenhanced_sommerfeld_coefficient_mJ_per_K2_per_mol_of_atoms": 1.88, "density_g_per_cm3": 4.36, "volume_Å3_per_atom": 16.31, "magnetic_order": "ferromagnetic", "kind_of_order_is_decided_in_this_method": true, "net_moment_μB_per_formula_unit": 1.0, "formation_energy_with_spin_orbit_eV_per_atom": -1.259, "band_gap_with_spin_orbit_eV": 0.0, "states_at_fermi_level_with_spin_orbit_per_eV_per_atom": 0.67, "dimensions_of_bonding": 3, "is_polar": false, "nearest_neighbours_Å": {"Li–O": 1.91, "Au–O": 1.98, "K–O": 2.68}, "neighbours": {"K1": "6 O (2 at 2.79, 2 at 2.80 and 2 at 2.93 Å)", "K2": "6 O at 2.68 to 3.18 Å and 1 Li at 3.09 Å [1 more O at 3.60 Å]", "Li": "4 O (2 at 1.91 and 2 at 1.93 Å) [LiO₄ tetrahedron, angles 92 to 125°]", "Au": "4 O (2 at 1.98 and 2 at 1.99 Å) [AuO₄ square]", "O1": "1 Li at 1.91 Å, 1 Au at 1.98 Å and 4 K (2 at 2.68, 1 at 2.69 and 1 at 2.80 Å)", "O2": "1 Li at 1.93 Å, 1 Au at 1.99 Å and 5 K at 2.70 to 3.18 Å"}, "shortest_distances_of_other_pairs_Å": {"Li–Au": 2.74, "K–Li": 3.08, "K–Au": 3.34, "K–K": 3.42}, "lowest_mixture_of_other_formulas": [{"formula": "K3AuO3", "space_group": "P2_1/c", "share_of_atoms": 0.648, "formation_energy_eV_per_atom": -1.16, "structure_is_by_analogy": true}, {"formula": "Li5AuO4", "space_group": "C2/m", "share_of_atoms": 0.185, "formation_energy_eV_per_atom": -1.664, "structure_is_from": "the Materials Project"}, {"formula": "K4(O2)3", "space_group": "R3c", "share_of_atoms": 0.139, "formation_energy_eV_per_atom": -1.043, "structure_is_by_analogy": true}, {"formula": "Li2O", "space_group": "Fm-3m", "share_of_atoms": 0.028, "formation_energy_eV_per_atom": -1.982, "structure_is_from": "the Materials Project"}], "energy_above_that_mixture_meV_per_atom": 21}, "structure": {"cell": {"a": 10.827, "b": 9.52, "c": 5.887, "beta": 104.56}, "sites": [["K", "4e", 0, 0.0954, 0.25], ["K", "8f", 0.1527, 0.4089, 0.4792], ["Li", "4e", 0, 0.7719, 0.25], ["Au", "4c", 0.25, 0.25, 0], ["O", "8f", 0.0845, 0.3241, 0.0305], ["O", "8f", 0.1553, 0.1352, 0.73]], "relaxed_in": "r²SCAN", "before_relaxation": {"source": "a calculated one from the Open Quantum Materials Database", "space_group": "C2/c", "cell": {"a": 10.843, "b": 9.477, "c": 5.894, "beta": 104.66}, "sites": [["K", "4e", 0, 0.0953, 0.25], ["K", "8f", 0.1536, 0.4081, 0.4786], ["Li", "4e", 0, 0.7693, 0.25], ["Au", "4c", 0.25, 0.25, 0], ["O", "8f", 0.0837, 0.3264, 0.0333], ["O", "8f", 0.154, 0.1349, 0.7234]]}}, "notes_on_the_results": {"notes": ["Through its 4 O, Li shares edges with 2 Au. Through its 4 O, Au shares edges with 2 Li. That count leaves out K."]}, "run_times": {"relaxation_and_ground_state": ["The learned potential PET-MAD, first guess at the structure, which DFT may not use (18 atoms): 13 s on 4 vCPUs (Intel Xeon).", "Our DFT code, r²SCAN single point (18 atoms, 36 k-points, spin-polarised): 39 s on 4 vCPUs (Intel Xeon).", "Our DFT code, r²SCAN single point, 16 runs: from 4 s (18 atoms, 120 k-points, light settings) to 4.7 min (36 atoms, 180 k-points, spin-polarised) on 16 vCPUs, summing to 11 min.", "Our DFT code, r²SCAN relaxation, 2 runs (spin-polarised): 80 s (18 atoms, 144 k-points, 5 steps) and 4.6 min (36 atoms, 180 k-points, 6 steps) on 16 vCPUs (Intel Xeon).", "Our DFT code, r²SCAN single point with band energies, 2 runs (18 atoms, 360 k-points, spin-polarised): 25 s (bands at 47 k-points) and 86 s (bands at 248 k-points) on 16 vCPUs.", "Our DFT code, r²SCAN single point with density of states (18 atoms, 75 k-points, 600-point k-mesh for the density of states, spin-polarised): 12 s on 16 vCPUs (AMD EPYC).", "Our DFT code, r²SCAN+SOC single point with density of states (18 atoms, 75 k-points, 600-point k-mesh for the density of states): 46 s on 16 vCPUs (AMD EPYC).", "Together these used 5.4 vCPU-hours."]}}